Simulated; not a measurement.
{"fragment": "chd", "formula": "C6H8", "covered_by": "(Cp)*, 4 in the cell, or 2.3 a nm²", "abbreviations": {"chd": "1,3-cyclohexadiene, C6H8", "Cp": "cyclopentadienyl, C5H5"}, "face": "Mo(110)", "about": "Part of a network of reactions for the thermal atomic layer deposition of Mo on itself. The slab was cut from the crystal at rev-vdW-DF2's lattice (a = 3.149 Å), and is 6.7 Å thick, with its lowest 50% of atoms held. In rev-vdW-DF2's tests of this slab with Cl, CO and an adatom, a finer k-mesh than the energies' moved an energy of adsorption by up to 0.03 eV (1.5%), a wider cell (where the site was the same) by 0.02 eV (0.8%), and more held layers by 0.02 eV (0.9%), where the percentages are of those energies' mean size. ", "method": "Plane-wave PAW DFT in our DFT code. rev-vdW-DF2 made the structures and vibrations, from starts that learned potentials proposed, and r²SCAN+rVV10, optB88-vdW and RPBE are single points on those structures. optB88-vdW is close kin to rev-vdW-DF2, so their agreement shows little. RPBE has no dispersion, so it binds large fragments too weakly, to the slab and to each other. A star marks what is adsorbed. Energies are electronic, with no zero-point energy unless they say so. PET-MAD ran with D3 dispersion. The slab is Mo100, with its lowest 50 atoms held, in a cell of 1.75 nm² by 25 Å, with a dipole correction. Its k-mesh is 2×2 shifted for structures and 3×3 for energies, which are extrapolated from a Gaussian smearing of 0.2 eV. Each energy had a search for lower electronic states. rev-vdW-DF2's also tested for a magnet, and the other methods have spin only where it found one. In a bond or a structure the slab's atoms are marked (s) and the layer's (l), and z is from the slab's highest atom under the layer alone. Atoms count as bonded within 1.22 times the sum of their covalent radii plus 0.1 Å, and hollows of different stacking aren't told apart. Wavenumbers are with the slab held still, so by the reduced mass the stretch of a bond to one of its atoms is too low, by up to about half where that atom is much the lighter. The layer is held still too, so the stretch of a heavy atom's bond to one of its light atoms can be several times too low. The layer's copies are spectators, and whatever the equation names is added to them. Every structure has that same count, which stay whole on the slab but are arranged anew, and its energy is taken against the layer alone, as its own search arranged it, which needn't be the lowest way. What is added can squeeze the spectators into the rest of a small cell, which can cost more than on a wide face at this coverage. Only a metal atom that is added, bare or in a complex, may bond to spectators, and not if one of its ligands is their like. Any other bond to one counts as another species, and so as another step. Whether such a layer would form, or last at a process's temperature, isn't tested here.", "the_layer_alone_in_rev-vdW-DF2": {"copies_by_their_bonds": {"C to 1 Mo; C to 2 Mo (×4)": 4}}, "known_errors": ["Against 9 binding energies of H, O and small molecules on Ru, Rh and Ir, derived from measurements, the mean absolute error was 0.33 eV (29% of the mean size) in rev-vdW-DF2, 0.49 (43%) in r²SCAN+rVV10, 0.33 (29%) in optB88-vdW and 0.29 (25%) in RPBE. In rev-vdW-DF2, all of them were too strong. RPBE's error is mostly that of NH₃ and two alkanes, which it binds too weakly or not at all. In rev-vdW-DF2, 7 differences between them of over 0.2 eV (0.61 on average) were 25% off, and 100% had the right sign. So rev-vdW-DF2 missed our pass mark (0.2 eV and 25%, with differences under 50% off and 85% right in sign). Trends between faces are barely tested. No measured case had a halogen, a precursor or a large ligand, or was on Mo or a compound.", "That check is of clean faces. Among spectators only two values were checked, water's binding among O on Ru and CO's barrier to burning among O on Rh (with 0.44 of a layer, against the measured 0.5), and the mean absolute error was 0.18 eV (20% of the mean size) in rev-vdW-DF2, 0.33 (37%) in r²SCAN+rVV10, 0.18 (21%) in optB88-vdW and 0.27 (30%) in RPBE. These are too few for a pass.", "A lower arrangement may exist. A fragment that is no step's reactant has seldom had such a start.", "Of 161 random states and tops on covered faces, a search twice as long from another seed found one lower by over 0.1 eV for 29 (18%), by 1.12 eV at most, and only a higher one for 25. It found one for 1 of the 2 that had none.", "In 14 random cases with no spin in the narrower cells, VASP's r²SCAN+rVV10 gave the saddles' heights over their two ends within 0.008 eV of this program's on average (1.0% of their mean size), and 0.04 eV at worst."], "search": "The learned potential PET-MAD relaxed 73 starts, and then 32 changes to the lowest. Some were set aside, as it broke up (3 starts). Another learned potential relaxed the lowest again. DFT relaxed 4 of the proposed structures.", "reaction": "chd(g) → chd*", "its_energy_eV": {"covered": {"rev-vdW-DF2": -2.18, "r²SCAN+rVV10": -2.49, "optB88-vdW": -2.04, "RPBE": 0.1, "range": "2.59 eV, 152% of their mean size (0.45 eV without RPBE)", "signs": "differ, but only by RPBE's"}, "clean": {"rev-vdW-DF2": -2.67, "r²SCAN+rVV10": -3.04, "optB88-vdW": -2.45, "RPBE": -1.0}}, "rise_from_the_clean_face_eV": {"rev-vdW-DF2": 0.49, "r²SCAN+rVV10": 0.56, "optB88-vdW": 0.4, "RPBE": 1.1, "range": "0.70 eV, 110% of their mean size (0.16 eV without RPBE)", "signs": "agree"}, "in_rev-vdW-DF2": {"bonded": "C to 1 Mo (×3); C to 2 Mo (×2); H to 1 Mo", "bonded_on_the_clean_face": "C to 2 Mo (×2); C to 1 Mo (×2); H to 1 Mo (×2); C to 3 Mo", "bonds_to_the_slab_Å": {"C1–Mo(s)": [2.14], "C3–Mo(s)": [2.45, 2.52], "C5–Mo(s)": [2.23], "C10–Mo(s)": [2.49], "H12–Mo(s)": [1.95], "C13–Mo(s)": [2.38, 2.48]}, "own_bonds_Å": {"C1–C3": 1.47, "C3–C5": 1.48, "C5–C7": 1.52, "C7–C10": 1.53, "C10–H12": 1.19, "C1–C13": 1.48, "C10–C13": 1.51}, "bader_charge_e": -1.04, "bader_charges_e": {"C1": -0.21, "C3": -0.25, "C5": -0.22, "C7": 0.06, "C10": -0.04, "C13": -0.28}, "work_function_eV": {"the_layer_alone": 3.47, "with_it": 3.51}, "wavenumbers_cm-1": "104 127 190 212 241 292 374 427 491 507 561 677 684 751 797 804 861 894 906 974 990 1045 1058 1113 1146 1178 1201 1248 1281 1289 1304 1314 1414 1584 2002 2856 2877 2906 2908 2927 2985 3059", "to_the_nearest_spectators_Å": ["H2–H(l) 1.97", "H14–H(l) 2.00", "H8–H(l) 2.19"], "structure_Å": "C1 0.00 0.00 2.16; H2 0.69 -0.56 2.79; C3 0.14 1.45 2.01; H4 1.12 1.86 2.32; C5 -1.04 2.31 2.19; H6 -0.79 3.28 2.62; C7 -2.18 1.62 2.94; H8 -3.09 2.26 2.96; H9 -1.88 1.48 4.00; C10 -2.54 0.25 2.38; H11 -3.14 -0.34 3.10; H12 -3.39 0.45 1.58; C13 -1.34 -0.56 1.92; H14 -1.38 -1.62 2.25; Mo(s) 0.19 -0.10 0.03; Mo(s) -0.77 2.48 -0.01; Mo(s) -2.53 -0.08 -0.09; H(l) 2.58 0.00 2.87; H(l) -3.12 -2.56 2.51; H(l) -3.26 4.40 2.53"}, "notes": ["Some of the clean face's values are from a cell of another width."], "run_times": ["a search for a fragment's layers with the learned potential PET-MAD (190 atoms): 2,971 s on 16 vCPUs (AMD EPYC).", "anneals by molecular dynamics, and relaxations with a learned potential, and not DFT (140 atoms): 164 s on one shared H100.", "relaxations with a learned potential, and not DFT, 2 runs (140 to 154 atoms): 1 to 2 s each on one shared H100.", "rev-vdW-DF2 relaxation of a slab in our DFT code, 8 runs (140 to 154 atoms): 162 to 1,551 s each on 16 vCPUs (AMD EPYC, Intel Xeon).", "rev-vdW-DF2 single point on a slab in our DFT code, with a search for lower electronic states, 3 runs (140 to 154 atoms): 88 to 1,262 s each on 16 vCPUs (AMD EPYC, Intel Xeon).", "a search for a fragment's poses with the learned potential PET-MAD (114 atoms): 567 s on 16 vCPUs (AMD EPYC).", "a search for a fragment's poses among spectators with the learned potential PET-MAD (154 atoms): 602 s on 16 vCPUs (AMD EPYC).", "r²SCAN+rVV10 single point on a slab in our DFT code, with a search for lower electronic states, 2 runs (140 to 154 atoms): 297 to 330 s each on 16 vCPUs (AMD EPYC).", "optB88-vdW single point on a slab in our DFT code, with a search for lower electronic states, 2 runs (140 to 154 atoms): 108 to 269 s each on 16 vCPUs (AMD EPYC, Intel Xeon).", "RPBE single point on a slab in our DFT code, with a search for lower electronic states, 2 runs (140 to 154 atoms): 78 to 161 s each on 16 vCPUs (AMD EPYC, Intel Xeon).", "a run of our DFT code that needed more memory (154 atoms): 1,710 s on 16 vCPUs (Intel Xeon).", "rev-vdW-DF2 single point on a slab in our DFT code, with a search for lower electronic states (154 atoms): 317 s on 32 vCPUs (AMD EPYC).", "rev-vdW-DF2 force constants of an adsorbate by finite differences in our DFT code, 3 runs (154 atoms): 830 to 3,031 s each on 16 vCPUs (AMD EPYC, Intel Xeon)."]}